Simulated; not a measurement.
{"step": "CH2CH* → C2H2* + H*", "face": "hexagonal MoSi₂(10-11)", "about": "Part of a network of reactions for the thermal atomic layer deposition of MoSi2 on itself. The slab was cut from the crystal at rev-vdW-DF2's lattice (a = 4.612, c = 6.600 Å), and is 6.8 Å thick, with its lowest 45% of atoms held and Si outermost. In rev-vdW-DF2 it had the lowest surface energy, by only 0.7%, of 24 endings of 6 low-index faces that aren't polar, each in its smallest cell, at chemical potentials midway between those of the film's equilibria with its two neighbouring solids. In rev-vdW-DF2's tests of this slab with Cl, CO and an adatom, a finer k-mesh than the energies' moved an energy of adsorption by up to 0.02 eV (1.5%), a wider cell (where the site was the same) by 0.02 eV (1.3%), and more held layers by 0.03 eV (2.0%), where the percentages are of those energies' mean size. The solid MoSi2 of a cycle's reactions is the usual form, against which this one's static energy is +0.028 eV an atom in rev-vdW-DF2. The film is taken to be this form of the crystal, though it may grow in another, or be amorphous.", "method": "Plane-wave PAW DFT in our DFT code. rev-vdW-DF2 made the structures and vibrations, from starts that learned potentials proposed, and r²SCAN+rVV10, optB88-vdW and RPBE are single points on those structures. optB88-vdW is close kin to rev-vdW-DF2, so their agreement shows little, and RPBE has no dispersion, so it binds large fragments too weakly. A star marks what is adsorbed. Each fragment is alone in its cell on a clean face, where a film that grows is crowded and rough. Energies are electronic, with no zero-point energy unless they say so. The slab is Mo18Si42, with its lowest 27 atoms held, in a cell of 1.07 nm² by 22.5 Å, with a dipole correction. Its k-mesh is 2×2 shifted for structures and 3×3 for energies, which are extrapolated from a Gaussian smearing of 0.2 eV. Each energy had a search for lower electronic states. rev-vdW-DF2's also tested for a magnet, and the other methods have spin only where it found one. Wavenumbers are with the slab held still, so by the reduced mass the stretch of a bond to one of its atoms is too low, by up to about half where that atom is much the lighter. Reactants and products are each at their lowest found, and apart, from runs that aren't among those timed here. Atoms count as bonded within 1.22 times the sum of their covalent radii plus 0.1 Å, and hollows of different stacking aren't told apart.", "search": "The learned potential PET-MAD began 18 scans and 40 guesses with the bonds half made, and refined the lowest, which it also tried at 24 other places. Another learned potential climbed from 32 copies of the lowest tops. DFT tried 2 of the lowest paths, and a lower one may exist. Moves between sites and conformers are taken to be faster than the step. One calculator jumped between all these structures, which is the likely cause of any warning on its trajectory's energy.", "known_errors": ["Against 15 barriers of small molecules on Ru, Rh, Ir and NiAl, derived from measurements (three are those of functionals that match molecular beams, one of them RPBE), the mean absolute error was 0.41 eV (46% of the mean size) in rev-vdW-DF2, 0.50 (55%) in r²SCAN+rVV10, 0.35 (39%) in optB88-vdW and 0.16 (18%) in RPBE. On average rev-vdW-DF2 put the 7 from the gas 0.56 eV (77%) too low, the 5 splittings on the surface 0.29 eV (31%) too low and the 3 recombinations 0.28 eV (22%) too high. In rev-vdW-DF2, 29 differences between them of over 0.2 eV (0.87 on average) were 58% off, and 86% had the right sign. So rev-vdW-DF2 missed our pass mark (0.2 eV and 25%, with differences under 50% off and 85% right in sign). RPBE met it. Trends between faces are barely tested. No measured case had a halogen, a precursor or a large ligand, or was on Mo or a silicide.", "A random 162 steps were searched again on PET-MAD alone, about three times as hard and from another seed. In rev-vdW-DF2 its top was over 0.1 eV lower (about 14% of a typical barrier) in 24, and that much higher in 11. Only 10 of the lower ones were converged saddles that lead to the products, and those were at most 0.5 eV lower.", "As a test of the program alone, VASP made r²SCAN+rVV10 single points on the same structures for 1099 steps of smaller fragments without spin. Its barriers differed from our DFT code's by a mean 0.004 eV (0.6% of their mean size), and by at most 0.03."], "outcome": "The top is a saddle that was converged on DFT's forces, with a negative curvature along its mode. DFT relaxations from its two sides gave the structures before and after it. Those could stop at 0.05 eV/Å, so either may be a shelf and no true minimum.", "top_above_the_reactants_eV": {"rev-vdW-DF2": 0.81, "r²SCAN+rVV10": 0.91, "optB88-vdW": 0.84, "RPBE": 0.94, "range": "0.13 eV, 15% of their mean size (0.10 eV without RPBE)"}, "reaction_energy_eV": {"rev-vdW-DF2": -0.17, "r²SCAN+rVV10": -0.26, "optB88-vdW": -0.17, "RPBE": -0.13, "range": "0.13 eV, 71% of their mean size (0.09 eV without RPBE)", "signs": "agree"}, "rates": {"about": "By transition-state theory, at kT/h over the highest in free energy of the top and the two sides, with no tunnelling, diffusion or count of equivalent paths. Where two fragments meet, a constant is per site, and is to be multiplied by both coverages. The adsorbate's atoms vibrate harmonically on a rigid slab, with imaginary modes and those under 50 cm⁻¹ raised to that, which understates the entropy of what is loosely bound.", "°C": [200, 300, 400], "forward": {"rev-vdW-DF2_zero_point_change_to_the_top_eV": -0.19, "rev-vdW-DF2_prefactor_over_the_top_at_300_°C_per_s": "4.5e+12", "log10_rate_constant_per_s": {"rev-vdW-DF2": [6.0, 7.2, 8.0], "r²SCAN+rVV10": [4.8, 6.3, 7.3], "optB88-vdW": [5.6, 6.9, 7.8], "RPBE": [4.6, 6.1, 7.1], "range": [1.4, 1.1, 0.9], "range_without_RPBE": [1.2, 0.9, 0.7]}}, "backward": {"rev-vdW-DF2_zero_point_change_to_the_top_eV": -0.08, "rev-vdW-DF2_prefactor_over_the_top_at_300_°C_per_s": "1.1e+13", "log10_rate_constant_per_s": {"rev-vdW-DF2": [3.4, 5.1, 6.4], "r²SCAN+rVV10": [1.2, 3.4, 4.9], "optB88-vdW": [3.1, 4.9, 6.1], "RPBE": [2.5, 4.4, 5.7], "range": [2.2, 1.7, 1.5], "range_without_RPBE": [2.2, 1.7, 1.5]}}}, "in_rev-vdW-DF2": {"apart": {"CH2CH*": "C to 1 Mo and 1 Si; C to 1 Mo", "C2H2*": "C to 1 Mo and 1 Si (×2)", "H*": "H to 1 Mo and 1 Si"}, "along_the_path": {"before": {"eV_against_the_top_on_the_structures_mesh": -0.54, "parting_C3–H5_Å": 1.14, "bonded": "C to 1 Mo and 1 Si; C to 1 Si; H to 1 Mo"}, "top": {"eV_against_the_top_on_the_structures_mesh": 0.0, "parting_C3–H5_Å": 1.84, "bonded": "C to 1 Mo and 1 Si (×2); H to 1 Mo and 1 Si"}, "after": {"eV_against_the_top_on_the_structures_mesh": -0.04, "parting_C3–H5_Å": 2.27, "bonded": "C to 1 Mo and 1 Si (×2); H to 1 Mo and 1 Si"}}, "at_the_top": {"bonds_to_the_slab_Å": {"C1–Si(s)": [1.91], "C1–Mo(s)": [2.32], "C3–Si(s)": [1.89], "C3–Mo(s)": [2.49], "H5–Si(s)": [1.78], "H5–Mo(s)": [1.81]}, "own_bonds_Å": {"C1–H2": 1.1, "C1–C3": 1.49, "C3–H4": 1.1}, "bader_charge_e": -1.99, "bader_charges_e": {"C1": -0.89, "H2": 0.04, "C3": -0.83, "H4": 0.04, "H5": -0.36}, "work_function_eV": {"clean": 5.07, "with_it": 4.78}, "d_band_centre_of_the_bonded_atoms_when_clean_eV": -0.19, "largest_move_of_a_slab_atom_Å": 0.38, "wavenumbers_cm-1": "206 291 340 426 510 515 621 753 945 980 1065 1183 1457 2975 3005", "structure_Å": "C1 0.00 0.00 0.60; H2 0.19 0.54 1.54; C3 0.64 -1.34 0.53; H4 1.17 -1.67 1.44; H5 2.45 -1.34 0.17; Mo(s) 0.57 1.39 -1.16; Si(s) -1.83 -0.09 0.06; Mo(s) 1.97 -1.42 -1.58; Si(s) -0.30 -2.64 -0.47; Si(s) 4.20 -1.64 0.11"}}, "doubts": ["Some of these results are doubtful; see the notes after them."], "notes_on_the_results": {"doubts": ["On a rigid slab the saddle has no imaginary mode, so its lowest one is left out of the rates."]}, "run_times": ["a search for a fragment's poses with the learned potential PET-MAD (65 atoms): 129 s on 16 vCPUs (AMD EPYC).", "a search for a step's saddles with the learned potential PET-MAD (65 atoms): 420 s on 16 vCPUs (AMD EPYC).", "rev-vdW-DF2 search for a saddle and its ends in our DFT code, with the learned potential PET-MAD choosing the steps (65 atoms): 278 s on 16 vCPUs (AMD EPYC).", "rev-vdW-DF2 relaxation of a slab in our DFT code (60 atoms): 35 s on 16 vCPUs (Intel Xeon).", "rev-vdW-DF2 single point on a slab in our DFT code, with a search for lower electronic states, 3 runs (60 to 65 atoms): 17 to 202 s each on 16 vCPUs (AMD EPYC).", "r²SCAN+rVV10 single point on a slab in our DFT code, with a search for lower electronic states, 2 runs (60 to 65 atoms): 61 to 148 s each on 16 vCPUs (AMD EPYC, Intel Xeon).", "optB88-vdW single point on a slab in our DFT code, with a search for lower electronic states, 2 runs (60 to 65 atoms): 60 to 101 s each on 16 vCPUs (Intel Xeon).", "RPBE single point on a slab in our DFT code, with a search for lower electronic states, 2 runs (60 to 65 atoms): 34 to 46 s each on 16 vCPUs (Intel Xeon).", "searches for saddles and their ends with a learned potential, and not DFT (65 atoms): 14 s on one shared H100.", "rev-vdW-DF2 force constants of an adsorbate by finite differences in our DFT code (65 atoms): 336 s on 16 vCPUs (Intel Xeon)."]}